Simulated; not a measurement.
{"formula": "RbNiSbF6", "space_group": "P3", "property": "magnetic ordering temperature, exchange couplings and magnons", "method": {"name": "r²SCAN+U (U = 2.4 eV on Ni) fit to collinear orders' energies, with a classical Monte Carlo", "program": "The DFT code and UppASD 6.0.2", "known_error": "On oxides and fluorides with a U it was mostly too low, and came within a quarter of the measured ordering temperature for 7 of 9 in our first test but only 1 of 11 in a second, where it gave 0.1 to 2 times the measured one, and it was far too high for a ferromagnetic iodide."}, "notes": ["These values belong to the calculated collinear order, which may well not be the real one, and another order would have others.", "The couplings are from the energies of collinear orders, with the relaxed crystal held. 14 runs were made, in cells of up to 36 atoms. The k-meshes have 16 to 36 points.", "The model leaves out anisotropy, which can hold a collinear order against a small gain.", "The Curie–Weiss temperature is much rougher than an ordering temperature, and can have the wrong sign where couplings compete.", "A coupling's neighbours are the number of such pairs that an atom of its first site has, on average.", "With the same couplings, quantum spins S would have mean-field and Curie–Weiss temperatures (S + 1)/S times as large as these classical ones.", "With a U the couplings and magnons may still be too strong. Classical spins order too low, which can hide that in the temperature.", "The values leave out spin–orbit coupling.", "The remaining notes are on the crystal's structure and ground state.", "In our tests on five chlorides and bromides, the gap in r²SCAN with a U was up to 1.5 eV too narrow. We have tested no fluoride, whose gap may be several eV too narrow.", "r²SCAN+U can choose the wrong magnetic order, or give one to a crystal that really has none."], "caution": "Some of these results are doubtful; see the notes after them.", "values": {"curie_temperature_K": null, "mean_field_temperature_K": null, "curie_weiss_temperature_K": -0.85, "model_keeps_the_order": false, "magnon_bandwidth_meV": null, "mean_spins_with_what_they_induce_μB": {"Ni": 2.0}, "chief_couplings": [{"pair": "Ni–Ni", "distance_Å": 5.66, "neighbours": 6, "J_meV": -0.04}, {"pair": "Ni–Ni", "distance_Å": 7.92, "neighbours": 6, "J_meV": 0.0}]}, "structure": {"cell": {"a": 5.658, "c": 5.545}, "sites": [["Rb", "1a", 0, 0, 0], ["Ni", "1b", "1/3", "2/3", 0.4376], ["Sb", "1c", "2/3", "1/3", 0.5046], ["F", "3d", 0.0677, 0.3429, 0.6157], ["F", "3d", 0.4429, 0.4147, 0.2546]], "relaxed_in": "r²SCAN+U (U = 2.4 eV on Ni)", "starting_structure": "a calculated one from the Alexandria database"}, "ground_state": {"method": "r²SCAN+U", "program": "dft", "energy_above_hull_meV_per_atom": 88, "magnetic_order": "ferromagnetic", "kind_of_order_is_decided_in_this_method": false}, "notes_on_the_results": {"notes": ["They are fitted to E = −Σ J e·e over pairs of unit vectors, so a positive J favours parallel spins. There are 4 couplings, out to 7.9 Å, which take in those of longer bonds. Of the couplings, 2 are too small to tell from none, and taken as none. The fit misses the energies by 0.00 meV per spin, where those energies span 0.15 meV per spin. One of the orders lies 0.15 meV per spin below the calculated order.", "All of one atom's couplings add up to: Ni −0.22 meV.", "Cooled in UppASD, the model ends in a spiral with a period of about 7.6 Å, 0.17 meV per spin below this order. In that state the Ni–Ni pairs at 5.66 Å that are parallel in this order have a mean cosine of −0.50.", "In a classical Monte Carlo (UppASD) the cooled state orders at 0.17 K, against 0.44 K in mean field. Since that state isn't the collinear order that was calculated, neither of its temperatures is given as a value.", "The remaining notes are on the crystal's structure and ground state.", "The magnetic order is undecided, since the lowest states are too close to rank with confidence.", "The gap depends on the order: in r²SCAN+U and on the same k-points, another state, with opposed spins and no net moment, has a gap that is 0.09 eV wider."]}, "run_times": {"this_property": ["r²SCAN+U single point, 2 runs (18 atoms, 32 k-points, spin-polarised): 36 to 41 s each on 4 vCPUs (Intel Xeon).", "r²SCAN+U single point, 12 runs (spin-polarised): from 11 s (18 atoms, 32 k-points) to 45 s (36 atoms, 16 k-points) on 16 vCPUs, summing to 5.0 min.", "UppASD, classical Heisenberg Monte Carlo temperature scan with the model's ground state (1 spin and 6 couplings per cell, supercells of some thousands of spins): 25 s on 16 vCPUs (Intel Xeon).", "Together these used 92 vCPU-minutes."]}}